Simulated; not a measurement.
{"formula": "Ni2PdS4", "space_group": "Fd-3m", "property": "magnetic ground state among collinear orders", "method": {"name": "r²SCAN", "program": "dft", "known_error": "On metals of V to Ni other than oxides and halides in our tests, it told rightly whether a magnet has a net moment or is an antiferromagnet in 82 of 96, made strong magnets' net moments 14% too large on average, and gave moments to 13 of 22 that have no magnetic order. Its competing phases and elements may have used any of our builds. Put on one zero, their energies agreed within 0.13 meV per atom in nine of ten, but about one magnetic run in fifty ended in another state."}, "notes": ["The moments are spins alone, and a site's is that within a sphere whose radius is about 0.4 of its atom's shortest bond.", "The polarisation is averaged over about 0.1 eV.", "Moments that are too large can reverse the polarisation's sign, as they do in iron.", "In our tests r²SCAN made most magnetic metals' net moments too large, a few by over half. A weak moment can be several times too large, and even a large one may not be real."], "caution": "Some of these results are doubtful; see the notes after them.", "values": {"magnetic_order": "ferromagnetic", "kind_of_order_is_decided_in_this_method": false, "net_moment_μB_per_formula_unit": 0.25, "magnetisation_T": 0.026, "site_moments_μB": {"Ni": 0.18, "Pd": -0.06}, "spin_polarisation_at_fermi_level_percent": 39, "list_of_orders": [{"order": "parallel spins (0.1 μB on Ni)", "energy_meV_per_magnetic_atom": 0}, {"order": "no moments", "energy_meV_per_magnetic_atom": 2.8}]}, "structure": {"origin_choice": 2, "cell": {"a": 9.632}, "sites": [["Ni", "16c", 0, 0, 0], ["Pd", "8b", 0.375, 0.375, 0.375], ["S", "32e", 0.2359, 0.2359, 0.2359]], "relaxed_in": "r²SCAN", "starting_structure": "a calculated one from the Alexandria database"}, "ground_state": {"method": "r²SCAN", "program": "dft", "energy_above_hull_meV_per_atom": 49}, "notes_on_the_results": {"notes": ["By their coarse meshes of k-points, the list's energies can be several meV off.", "The magnetic order is undecided, since the lowest states are too close to rank with confidence. The values are for one of them. DFT often gives a metal weak moments that the real one lacks, so this one's may not be real.", "This is the lowest state found from five collinear starts. The list's distances and energies, per Ni, are from rougher runs with fewer k-points, on the structure relaxed from parallel spins. With the full k-points, and relaxed only where that promised a gain, the best other state lies 2.5 meV per Ni higher."]}}